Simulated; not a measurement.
{"formula": "Sr3La4O9", "space_group": "Cc", "property": "infrared spectrum", "method": {"name": "r²SCAN, from the harmonic vibrations at Γ and the Born charges", "program": "dft", "known_error": "In our tests of r²SCAN on 200 measured infrared and Raman lines of 41 crystals, half of the frequencies were within 1.6% and nine in ten within 7%, soft ones worst, but no intensity was compared with a measurement."}, "notes": ["By symmetry, the optical modes are 46A′ + 47A″, seen in both Raman and infrared spectra.", "Only a few kinds of bond are examined in naming a mode's motion, so it may also stretch others.", "The lines are at their harmonic, transverse frequencies. Stability away from Γ wasn't calculated. Intensities are areas, averaged over directions and for a mole of the formula as it's written. A relative one has the largest as 100. Brackets give the direction of the field that is absorbed. Only the main shares of the kinetic energy are given.", "The remaining notes are on the crystal's structure and ground state.", "The gap in r²SCAN is typically 20 to 30% too narrow, by our tests."], "values": {"infrared_active_lines": 93, "strongest_line_cm-1": 198, "its_intensity_km_per_mol": 2090, "total_intensity_km_per_mol": 13528, "highest_polar_longitudinal_frequency_cm-1": 542, "lines": [{"frequency_cm-1": 27, "symmetry": "A′ (⊥ b)", "relative_intensity": 2, "raman_active": true, "kinetic_energy": "La 48%, Sr 34%, O 18%"}, {"frequency_cm-1": 58, "symmetry": "A″ (∥ b)", "relative_intensity": 0, "raman_active": true, "kinetic_energy": "La 74%, Sr 19%"}, {"frequency_cm-1": 66, "symmetry": "A″ (∥ b)", "relative_intensity": 0, "raman_active": true, "kinetic_energy": "Sr 57%, La 37%"}, {"frequency_cm-1": 66, "symmetry": "A′ (⊥ b)", "relative_intensity": 0, "raman_active": true, "kinetic_energy": "La 81%"}, {"frequency_cm-1": 71, "symmetry": "A″ (∥ b)", "relative_intensity": 0, "raman_active": true, "kinetic_energy": "La 59%, Sr 35%"}, {"frequency_cm-1": 79, "symmetry": "A′ (⊥ b)", "relative_intensity": 0, "raman_active": true, "kinetic_energy": "La 53%, Sr 38%"}, {"frequency_cm-1": 81, "symmetry": "A″ (∥ b)", "relative_intensity": 0, "raman_active": true, "kinetic_energy": "La 67%, Sr 26%"}, {"frequency_cm-1": 85, "symmetry": "A′ (⊥ b)", "relative_intensity": 1, "raman_active": true, "kinetic_energy": "La 63%, Sr 34%"}, {"frequency_cm-1": 85, "symmetry": "A″ (∥ b)", "relative_intensity": 0, "raman_active": true, "kinetic_energy": "La 58%, Sr 35%"}, {"frequency_cm-1": 87, "symmetry": "A′ (⊥ b)", "relative_intensity": 0, "raman_active": true, "kinetic_energy": "La 66%, Sr 30%"}, {"frequency_cm-1": 89, "symmetry": "A′ (⊥ b)", "relative_intensity": 0, "raman_active": true, "kinetic_energy": "La 55%, Sr 38%"}, {"frequency_cm-1": 95, "symmetry": "A′ (⊥ b)", "relative_intensity": 0, "raman_active": true, "kinetic_energy": "La 48%, Sr 44%"}, {"frequency_cm-1": 98, "symmetry": "A″ (∥ b)", "relative_intensity": 0, "raman_active": true, "kinetic_energy": "La 68%, Sr 27%"}, {"frequency_cm-1": 103, "symmetry": "A′ (⊥ b)", "relative_intensity": 0, "raman_active": true, "kinetic_energy": "La 53%, Sr 42%"}, {"frequency_cm-1": 109, "symmetry": "A″ (∥ b)", "relative_intensity": 0, "raman_active": true, "kinetic_energy": "Sr 46%, La 46%"}, {"frequency_cm-1": 114, "symmetry": "A′ (⊥ b)", "relative_intensity": 0, "raman_active": true, "kinetic_energy": "Sr 62%, La 33%"}, {"frequency_cm-1": 114, "symmetry": "A″ (∥ b)", "relative_intensity": 0, "raman_active": true, "kinetic_energy": "La 50%, Sr 40%"}, {"frequency_cm-1": 125, "symmetry": "A″ (∥ b)", "relative_intensity": 0, "raman_active": true, "kinetic_energy": "La 79%, Sr 16%"}, {"frequency_cm-1": 126, "symmetry": "A′ (⊥ b)", "relative_intensity": 0, "raman_active": true, "kinetic_energy": "La 61%, Sr 38%"}, {"frequency_cm-1": 127, "symmetry": "A″ (∥ b)", "relative_intensity": 0, "raman_active": true, "kinetic_energy": "Sr 67%, La 26%"}, {"frequency_cm-1": 130, "symmetry": "A″ (∥ b)", "relative_intensity": 0, "raman_active": true, "kinetic_energy": "La 78%"}, {"frequency_cm-1": 133, "symmetry": "A′ (⊥ b)", "relative_intensity": 0, "raman_active": true, "kinetic_energy": "Sr 65%, La 32%"}, {"frequency_cm-1": 134, "symmetry": "A″ (∥ b)", "relative_intensity": 0, "raman_active": true, "kinetic_energy": "Sr 73%, La 16%"}, {"frequency_cm-1": 139, "symmetry": "A″ (∥ b)", "relative_intensity": 0, "raman_active": true, "kinetic_energy": "La 68%, Sr 24%"}, {"frequency_cm-1": 147, "symmetry": "A″ (∥ b)", "relative_intensity": 0, "raman_active": true, "kinetic_energy": "Sr 50%, La 42%"}, {"frequency_cm-1": 154, "symmetry": "A″ (∥ b)", "relative_intensity": 0, "raman_active": true, "kinetic_energy": "Sr 70%, La 27%"}, {"frequency_cm-1": 160, "symmetry": "A′ (⊥ b)", "relative_intensity": 3, "raman_active": true, "kinetic_energy": "La 46%, Sr 42%"}, {"frequency_cm-1": 165, "symmetry": "A″ (∥ b)", "relative_intensity": 0, "raman_active": true, "kinetic_energy": "Sr 55%, La 43%"}, {"frequency_cm-1": 166, "symmetry": "A″ (∥ b)", "relative_intensity": 0, "raman_active": true, "kinetic_energy": "La 51%, Sr 42%"}, {"frequency_cm-1": 166, "symmetry": "A′ (⊥ b)", "relative_intensity": 3, "raman_active": true, "kinetic_energy": "Sr 66%, La 27%"}, {"frequency_cm-1": 169, "symmetry": "A′ (⊥ b)", "relative_intensity": 25, "raman_active": true, "kinetic_energy": "Sr 54%, La 24%, O 22%", "motion": "stretches Sr–O"}, {"frequency_cm-1": 177, "symmetry": "A′ (⊥ b)", "relative_intensity": 0, "raman_active": true, "kinetic_energy": "La 63%, Sr 24%"}, {"frequency_cm-1": 179, "symmetry": "A′ (⊥ b)", "relative_intensity": 2, "raman_active": true, "kinetic_energy": "Sr 49%, La 30%, O 21%", "motion": "stretches Sr–O"}, {"frequency_cm-1": 182, "symmetry": "A″ (∥ b)", "relative_intensity": 51, "raman_active": true, "kinetic_energy": "O 41%, Sr 32%, La 27%", "motion": "stretches Sr–O"}, {"frequency_cm-1": 187, "symmetry": "A′ (⊥ b)", "relative_intensity": 10, "raman_active": true, "kinetic_energy": "Sr 48%, La 35%, O 17%"}, {"frequency_cm-1": 190, "symmetry": "A′ (⊥ b)", "relative_intensity": 3, "raman_active": true, "kinetic_energy": "La 60%, Sr 30%"}, {"frequency_cm-1": 191, "symmetry": "A″ (∥ b)", "relative_intensity": 4, "raman_active": true, "kinetic_energy": "Sr 38%, La 32%, O 30%"}, {"frequency_cm-1": 198, "symmetry": "A′ (⊥ b)", "relative_intensity": 100, "raman_active": true, "kinetic_energy": "O 73%, Sr 18%", "motion": "stretches Sr–O"}, {"frequency_cm-1": 202, "symmetry": "A′ (⊥ b)", "relative_intensity": 30, "raman_active": true, "kinetic_energy": "La 48%, O 36%, Sr 17%"}, {"frequency_cm-1": 206, "symmetry": "A″ (∥ b)", "relative_intensity": 0, "raman_active": true, "kinetic_energy": "O 39%, La 32%, Sr 29%"}, {"frequency_cm-1": 209, "symmetry": "A″ (∥ b)", "relative_intensity": 15, "raman_active": true, "kinetic_energy": "O 62%, La 24%", "motion": "stretches Sr–O and La–O"}, {"frequency_cm-1": 213, "symmetry": "A′ (⊥ b)", "relative_intensity": 31, "raman_active": true, "kinetic_energy": "O 69%, La 27%", "motion": "stretches La–O and Sr–O"}, {"frequency_cm-1": 216, "symmetry": "A″ (∥ b)", "relative_intensity": 9, "raman_active": true, "kinetic_energy": "O 82%", "motion": "stretches Sr–O and La–O"}, {"frequency_cm-1": 217, "symmetry": "A′ (⊥ b)", "relative_intensity": 59, "raman_active": true, "kinetic_energy": "O 79%", "motion": "stretches Sr–O"}, {"frequency_cm-1": 223, "symmetry": "A″ (∥ b)", "relative_intensity": 1, "raman_active": true, "kinetic_energy": "O 77%", "motion": "stretches Sr–O and La–O"}, {"frequency_cm-1": 228, "symmetry": "A″ (∥ b)", "relative_intensity": 1, "raman_active": true, "kinetic_energy": "O 81%", "motion": "stretches La–O and Sr–O"}, {"frequency_cm-1": 229, "symmetry": "A′ (⊥ b)", "relative_intensity": 23, "raman_active": true, "kinetic_energy": "O 81%, La 16%"}, {"frequency_cm-1": 236, "symmetry": "A″ (∥ b)", "relative_intensity": 5, "raman_active": true, "kinetic_energy": "O 85%", "motion": "stretches Sr–O"}, {"frequency_cm-1": 239, "symmetry": "A′ (⊥ b)", "relative_intensity": 15, "raman_active": true, "kinetic_energy": "O 82%", "motion": "stretches Sr–O and La–O"}, {"frequency_cm-1": 241, "symmetry": "A′ (⊥ b)", "relative_intensity": 4, "raman_active": true, "kinetic_energy": "O 95%", "motion": "stretches Sr–O and La–O"}, {"frequency_cm-1": 246, "symmetry": "A″ (∥ b)", "relative_intensity": 0, "raman_active": true, "kinetic_energy": "O 89%", "motion": "stretches Sr–O"}, {"frequency_cm-1": 252, "symmetry": "A′ (⊥ b)", "relative_intensity": 0, "raman_active": true, "kinetic_energy": "O 90%", "motion": "stretches La–O"}, {"frequency_cm-1": 255, "symmetry": "A″ (∥ b)", "relative_intensity": 30, "raman_active": true, "kinetic_energy": "O 91%", "motion": "stretches La–O"}, {"frequency_cm-1": 259, "symmetry": "A′ (⊥ b)", "relative_intensity": 37, "raman_active": true, "kinetic_energy": "O 92%", "motion": "stretches La–O"}, {"frequency_cm-1": 260, "symmetry": "A″ (∥ b)", "relative_intensity": 0, "raman_active": true, "kinetic_energy": "O 89%", "motion": "stretches La–O and Sr–O"}, {"frequency_cm-1": 262, "symmetry": "A′ (⊥ b)", "relative_intensity": 8, "raman_active": true, "kinetic_energy": "O 85%", "motion": "stretches La–O and Sr–O"}, {"frequency_cm-1": 270, "symmetry": "A″ (∥ b)", "relative_intensity": 4, "raman_active": true, "kinetic_energy": "O 95%", "motion": "stretches Sr–O and La–O"}, {"frequency_cm-1": 272, "symmetry": "A′ (⊥ b)", "relative_intensity": 8, "raman_active": true, "kinetic_energy": "O 88%", "motion": "stretches Sr–O and La–O"}, {"frequency_cm-1": 274, "symmetry": "A′ (⊥ b)", "relative_intensity": 1, "raman_active": true, "kinetic_energy": "O 93%", "motion": "stretches La–O and Sr–O"}, {"frequency_cm-1": 276, "symmetry": "A″ (∥ b)", "relative_intensity": 39, "raman_active": true, "kinetic_energy": "O 81%, La 17%", "motion": "stretches La–O"}, {"frequency_cm-1": 280, "symmetry": "A″ (∥ b)", "relative_intensity": 22, "raman_active": true, "kinetic_energy": "O 88%", "motion": "stretches La–O"}, {"frequency_cm-1": 280, "symmetry": "A′ (⊥ b)", "relative_intensity": 3, "raman_active": true, "kinetic_energy": "O 85%", "motion": "stretches La–O and Sr–O"}, {"frequency_cm-1": 287, "symmetry": "A″ (∥ b)", "relative_intensity": 1, "raman_active": true, "kinetic_energy": "O 88%", "motion": "stretches La–O and Sr–O"}, {"frequency_cm-1": 289, "symmetry": "A′ (⊥ b)", "relative_intensity": 10, "raman_active": true, "kinetic_energy": "O 92%", "motion": "stretches La–O and Sr–O"}, {"frequency_cm-1": 294, "symmetry": "A″ (∥ b)", "relative_intensity": 1, "raman_active": true, "kinetic_energy": "O 97%", "motion": "stretches Sr–O and La–O"}, {"frequency_cm-1": 296, "symmetry": "A′ (⊥ b)", "relative_intensity": 3, "raman_active": true, "kinetic_energy": "O 95%", "motion": "stretches Sr–O"}, {"frequency_cm-1": 303, "symmetry": "A′ (⊥ b)", "relative_intensity": 23, "raman_active": true, "kinetic_energy": "O 93%", "motion": "stretches La–O"}, {"frequency_cm-1": 304, "symmetry": "A″ (∥ b)", "relative_intensity": 11, "raman_active": true, "kinetic_energy": "O 94%", "motion": "stretches La–O and Sr–O"}, {"frequency_cm-1": 305, "symmetry": "A′ (⊥ b)", "relative_intensity": 2, "raman_active": true, "kinetic_energy": "O 95%", "motion": "stretches La–O"}, {"frequency_cm-1": 309, "symmetry": "A″ (∥ b)", "relative_intensity": 3, "raman_active": true, "kinetic_energy": "O 97%", "motion": "stretches Sr–O and La–O"}, {"frequency_cm-1": 310, "symmetry": "A′ (⊥ b)", "relative_intensity": 2, "raman_active": true, "kinetic_energy": "O 96%", "motion": "stretches La–O"}, {"frequency_cm-1": 315, "symmetry": "A″ (∥ b)", "relative_intensity": 0, "raman_active": true, "kinetic_energy": "O 93%", "motion": "stretches La–O and Sr–O"}, {"frequency_cm-1": 318, "symmetry": "A′ (⊥ b)", "relative_intensity": 1, "raman_active": true, "kinetic_energy": "O 93%", "motion": "stretches Sr–O and La–O"}, {"frequency_cm-1": 325, "symmetry": "A″ (∥ b)", "relative_intensity": 1, "raman_active": true, "kinetic_energy": "O 98%", "motion": "stretches La–O and Sr–O"}, {"frequency_cm-1": 325, "symmetry": "A′ (⊥ b)", "relative_intensity": 2, "raman_active": true, "kinetic_energy": "O 97%", "motion": "stretches La–O and Sr–O"}, {"frequency_cm-1": 337, "symmetry": "A″ (∥ b)", "relative_intensity": 3, "raman_active": true, "kinetic_energy": "O 99%", "motion": "stretches La–O"}, {"frequency_cm-1": 344, "symmetry": "A″ (∥ b)", "relative_intensity": 2, "raman_active": true, "kinetic_energy": "O 98%", "motion": "stretches La–O"}, {"frequency_cm-1": 356, "symmetry": "A′ (⊥ b)", "relative_intensity": 7, "raman_active": true, "kinetic_energy": "O 98%", "motion": "stretches La–O"}, {"frequency_cm-1": 369, "symmetry": "A″ (∥ b)", "relative_intensity": 0, "raman_active": true, "kinetic_energy": "O 99%", "motion": "stretches La–O"}, {"frequency_cm-1": 370, "symmetry": "A′ (⊥ b)", "relative_intensity": 0, "raman_active": true, "kinetic_energy": "O 97%", "motion": "stretches La–O"}, {"frequency_cm-1": 385, "symmetry": "A″ (∥ b)", "relative_intensity": 2, "raman_active": true, "kinetic_energy": "O 98%", "motion": "stretches Sr–O"}, {"frequency_cm-1": 387, "symmetry": "A′ (⊥ b)", "relative_intensity": 3, "raman_active": true, "kinetic_energy": "O 98%", "motion": "stretches La–O and Sr–O"}, {"frequency_cm-1": 409, "symmetry": "A″ (∥ b)", "relative_intensity": 0, "raman_active": true, "kinetic_energy": "O 96%", "motion": "stretches Sr–O and La–O"}, {"frequency_cm-1": 416, "symmetry": "A′ (⊥ b)", "relative_intensity": 0, "raman_active": true, "kinetic_energy": "O 99%", "motion": "stretches Sr–O and La–O"}, {"frequency_cm-1": 422, "symmetry": "A′ (⊥ b)", "relative_intensity": 0, "raman_active": true, "kinetic_energy": "O 99%", "motion": "stretches Sr–O"}, {"frequency_cm-1": 434, "symmetry": "A″ (∥ b)", "relative_intensity": 0, "raman_active": true, "kinetic_energy": "O 97%", "motion": "stretches Sr–O"}, {"frequency_cm-1": 469, "symmetry": "A′ (⊥ b)", "relative_intensity": 0, "raman_active": true, "kinetic_energy": "O 99%", "motion": "stretches La–O"}, {"frequency_cm-1": 474, "symmetry": "A″ (∥ b)", "relative_intensity": 5, "raman_active": true, "kinetic_energy": "O 98%", "motion": "stretches La–O"}, {"frequency_cm-1": 495, "symmetry": "A″ (∥ b)", "relative_intensity": 0, "raman_active": true, "kinetic_energy": "O 95%", "motion": "stretches La–O"}, {"frequency_cm-1": 497, "symmetry": "A′ (⊥ b)", "relative_intensity": 0, "raman_active": true, "kinetic_energy": "O 99%", "motion": "stretches La–O"}, {"frequency_cm-1": 506, "symmetry": "A″ (∥ b)", "relative_intensity": 0, "raman_active": true, "kinetic_energy": "O 96%", "motion": "stretches La–O"}, {"frequency_cm-1": 513, "symmetry": "A′ (⊥ b)", "relative_intensity": 1, "raman_active": true, "kinetic_energy": "O 100%", "motion": "stretches La–O"}, {"frequency_cm-1": 514, "symmetry": "A″ (∥ b)", "relative_intensity": 0, "raman_active": true, "kinetic_energy": "O 94%", "motion": "stretches La–O"}]}, "structure": {"cell": {"a": 11.781, "b": 7.293, "c": 13.427, "beta": 115.21}, "sites": [["Sr", "4a", 0, 0.0652, 0], ["Sr", "4a", 0.0964, 0.1603, 0.276], ["Sr", "4a", 0.1809, 0.4188, 0.9453], ["La", "4a", 0.0961, 0.3593, 0.6592], ["La", "4a", 0.3056, 0.1249, 0.5674], ["La", "4a", 0.3541, 0.3124, 0.225], ["La", "4a", 0.376, 0.1292, 0.863], ["O", "4a", 0.0643, 0.1377, 0.847], ["O", "4a", 0.0927, 0.2656, 0.4725], ["O", "4a", 0.1281, 0.3467, 0.1071], ["O", "4a", 0.1983, 0.0576, 0.682], ["O", "4a", 0.2924, 0.4299, 0.8196], ["O", "4a", 0.3316, 0.1756, 0.3971], ["O", "4a", 0.3696, 0.1863, 0.0443], ["O", "4a", 0.3823, 0.4195, 0.622], ["O", "4a", 0.481, 0.0244, 0.7516]], "relaxed_in": "r²SCAN", "starting_structure": "a calculated one from the Materials Project"}, "ground_state": {"method": "r²SCAN", "program": "dft", "energy_above_hull_meV_per_atom": 38, "magnetic_order": "none"}, "notes_on_the_results": {"notes": ["The Born charges, as means over directions and each element's atoms, are 2.47 for Sr, 4.01 for La and −2.61 for O. A line's dipole needn't follow from the mean Born charges, since their principal values run from −3.53 to −1.90 for O."]}, "run_times": {"this_property": ["r²SCAN DFPT Γ-point phonons, permittivity and Born charges with their ground state (32 atoms, 24 k-points, further k-points of its own for the field's response): 3.4 min on 16 vCPUs (AMD EPYC)."]}}